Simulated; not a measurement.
{"formula": "C9H14GdN3O10", "space_group": "P-1", "property": "effective masses", "method": {"name": "r²SCAN+rVV10 without spin–orbit coupling or phonons, as the bare bands' conductivity masses, averaged over each edge's carriers at 300 K", "program": "The DFT code and BoltzTraP2 26.3.1"}, "notes": ["A carrier's mass is the harmonic mean over directions.", "The distance to the next band is the least at one k-point, among the states within 0.1 eV of the edge.", "A density-of-states mass is that of one band with both spins which would hold as many carriers.", "Spin–orbit coupling on its heavy atoms can change the masses markedly.", "The moments are held in their order, which a real crystal may have lost at 300 K. Another order, even of nearly the same energy, can halve or double a heavy mass.", "Values are capped at 50 mₑ. A heavier mass is only rough, and the interpolation's noise can make it far too light.", "Coordinates of k are in the reciprocal axes of the conventional cell.", "The remaining notes are on the crystal's structure and ground state.", "The gap in r²SCAN+rVV10 is typically 20 to 30% too narrow, by our tests.", "r²SCAN+rVV10 can choose the wrong magnetic order, or give one to a crystal that really has none."], "caution": "Some of these results are doubtful; see the notes after them.", "values": {"electron_mass_mₑ": "over 50", "electron_masses_by_direction_mₑ": {"at 12° from a": "over 50", "at 12° from the normal to the ac plane": "over 50", "at 4° from the normal to the ab plane": "over 50"}, "electron_density_of_states_mass_mₑ": 18, "effective_density_of_conduction_states_at_300_K_per_cm3": 1.9e+21, "conduction_bottom_at": "zone-boundary point k = (0, 0, 0.5)", "distance_to_the_next_conduction_band_of_its_spin_eV": 0.0, "distance_to_the_conduction_bottom_of_the_other_spin_eV": 0.37, "hole_mass_mₑ": 15, "hole_masses_by_direction_mₑ": {"at 13° from a": 10, "at 20° from the normal to the ab plane": 16, "at 23° from the normal to the ac plane": 31}, "hole_density_of_states_mass_mₑ": 9.4, "effective_density_of_valence_states_at_300_K_per_cm3": 7.2e+20, "valence_top_at": "near k = (0.47, 0.32, −0.14)", "distance_to_the_next_valence_band_of_its_spin_eV": 0.0, "distance_to_the_valence_top_of_the_other_spin_eV": 0.02}, "structure": {"cell": {"a": 8.143, "b": 8.801, "c": 10.502, "alpha": 82.21, "beta": 71.88, "gamma": 71.24}, "sites": [["N", "2i", 0.2106, 0.2309, 0.0767], ["N", "2i", 0.2226, 0.119, 0.2907], ["N", "2i", 0.2812, 0.3666, 0.2179], ["H", "2i", 0.0644, 0.5767, 0.3893], ["H", "2i", 0.0882, 0.6985, 0.2434], ["H", "2i", 0.0804, 0.1548, 0.9693], ["H", "2i", 0.1259, 0.3401, 0.9111], ["H", "2i", 0.252, 0.7756, 0.7659], ["H", "2i", 0.2443, 0.8506, 0.9915], ["H", "2i", 0.2633, 0.6591, 0.6563], ["H", "2i", 0.2826, 0.6707, 0.966], ["H", "2i", 0.2783, 0.4084, 0.5552], ["H", "2i", 0.4088, 0.5444, 0.1545], ["H", "2i", 0.4167, 0.4524, 0.3137], ["H", "2i", 0.4193, 0.0163, 0.8944], ["H", "2i", 0.4229, 0.3956, 0.6244], ["H", "2i", 0.4532, 0.1984, 0.8183], ["Gd", "2i", 0.2483, 0.9887, 0.5115], ["C", "2i", 0.1604, 0.6301, 0.3147], ["C", "2i", 0.1805, 0.2188, 0.949], ["C", "2i", 0.1943, 0.7476, 0.3856], ["C", "2i", 0.2102, 0.0993, 0.1691], ["C", "2i", 0.2558, 0.3623, 0.0948], ["C", "2i", 0.253, 0.2502, 0.3166], ["C", "2i", 0.3198, 0.0902, 0.7283], ["C", "2i", 0.3302, 0.5007, 0.2479], ["C", "2i", 0.3551, 0.1308, 0.8491], ["O", "2i", 0.0602, 0.8569, 0.4507], ["O", "2i", 0.1626, 0.1003, 0.7293], ["O", "2i", 0.1983, 0.9749, 0.1374], ["O", "2i", 0.2503, 0.7701, 0.6732], ["O", "2i", 0.2605, 0.2645, 0.4323], ["O", "2i", 0.2718, 0.4685, 0.0076], ["O", "2i", 0.2926, 0.773, 0.9212], ["O", "2i", 0.2989, 0.4553, 0.6253], ["O", "2i", 0.3512, 0.7404, 0.3853], ["O", "2i", 0.451, 0.039, 0.624]], "relaxed_in": "r²SCAN+rVV10", "starting_structure": "a measured one from the Crystallography Open Database"}, "ground_state": {"method": "r²SCAN+rVV10", "program": "dft", "energy_above_hull_meV_per_atom": 104, "magnetic_order": "ferromagnetic", "kind_of_order_is_decided_in_this_method": false}, "notes_on_the_results": {"notes": ["Electrons, whose edge lies at the zone-boundary point k = (0, 0, 0.5): 190 mₑ at 12° from a, 230 at 12° from the normal to the ac plane and 680 at 4° from the normal to the ab plane, with a harmonic mean of 270. Their density-of-states mass, that of one band with both spins which would hold as many carriers as all their valleys do, is 17.9 mₑ. At the edge's own wavevector, the next band of its spin lies 0.05 eV higher. Among the states within 0.1 eV of the edge, that vertical distance falls to zero. The other spin's edge lies about 0.37 eV higher.", "HSE06 puts the conduction bottom in the other spin, so the electrons' masses may differ from these.", "The conduction bottom may be gadolinium's empty 4f level, as it chiefly was in 13 of the 29 crystals with Gd and a gap over 4 eV whose edges we analysed. The electrons' masses then depend strongly on where that level falls, and in one repeat a second code's was nearly three times as heavy.", "The remaining notes are on the crystal's structure and ground state.", "The magnetic order is undecided, since the lowest states are too close to rank with confidence."], "on_the_method": {"known_error": "We have no test on magnets or on bands as narrow as its electrons' and holes', whose masses depend strongly on the functional, and whose real carriers often hop as small polarons."}}, "run_times": {"this_property": ["r²SCAN+rVV10 single point with band energies, 8 runs (74 atoms, 80 k-points, spin-polarised): from 69 s (bands at 1 k-point) to 3.2 min (bands at 142 k-points) on 16 vCPUs (AMD EPYC), summing to 22 min.", "BoltzTraP2, band interpolation and Boltzmann transport (74 atoms, 31 bands, 286 irreducible k-points): 5 s on 4 vCPUs (AMD EPYC).", "Together these used 5.8 vCPU-hours."]}}